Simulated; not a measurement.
{"formula": "Ba10Ge7O3", "space_group": "P-6m2", "property": "optical response and colour of a metal", "method": {"name": "r²SCAN", "program": "dft", "known_error": "In our tests on 21 metals, its reflectance near 633 nm missed the measured one by 4 percentage points in the median, but by 19 to 28 in copper, TiN and AuAl₂, and in an earlier test by 38 in VN."}, "notes": ["The spectrum is that of independent particles, without local fields or spin–orbit coupling. The free electrons' damping isn't calculated, but taken as 0.1 eV. The transitions between bands are smeared by 0.1 eV, and their lifetimes, which would smooth peaks and dips, are left out.", "A reflectance is a flat surface's at normal incidence, and the colour is that of its mirror reflection in daylight. They and ε are means over polarisations. The film is free-standing and has that mean ε, and the sunlight is AM1.5G. The sphere is far smaller than the wavelength, and a value for a range is a mean over photon energy. The dip is the lowest clear local minimum from 390 to 750 nm, and its place is only rough.", "The lowest plasmon is taken as the first energy at which ε₁ rises through zero with an ε₂ under 2, or under 5 if that zero is sharp. The strongest peak of energy loss can lie far higher. Over 8 eV ε₁ often grazes zero, so the plasmon can be many eV wide, and another zero could have counted. Its energy hasn't been tested against measurement."], "structure": {"cell": {"a": 11.904, "c": 5.016}, "sites": [["Ba", "1a", 0, 0, 0], ["Ba", "3j", 0.2097, 0.7903, 0], ["Ba", "3j", 0.7884, 0.2116, 0], ["Ba", "3k", 0.4979, 0.5021, 0.5], ["Ge", "1d", "1/3", "2/3", 0.5], ["Ge", "6m", 0.2095, 0.0005, 0.5], ["O", "3j", 0.5315, 0.4685, 0]], "relaxed_in": "r²SCAN", "starting_structure": "a calculated one from the Materials Project"}, "values": {"unscreened_plasma_energy_of_free_electrons_eV": 0.86, "least_unscreened_plasma_energy_over_polarisations_eV": 0.66, "polarisation_of_plasmon_and_onset": "along c", "lowest_plasmon_eV": 9.02, "interband_onset_eV": null, "reflectance_percent": {"450 nm": 35, "550 nm": 35, "633 nm": 28, "650 nm": 28}, "permittivity_at_633_nm": {"ε1": 7.2, "ε2": 5.7}, "dip_in_reflectance": {"wavelength_nm": 720, "reflectance_percent": 25}, "interband_ε2": {"0.5 eV": 13, "0.75 eV": 18, "1 eV": 11, "1.25 eV": 8.2, "1.5 eV": 6.7, "2 eV": 5.6, "3 eV": 8.8, "5 eV": 6.5}, "colour_CIELAB": {"L*": 64, "a*": -5, "b*": -2, "C*": 6}, "sunlight_absorbed_by_an_opaque_piece_percent": 67, "daylight_through_a_10_nm_film_percent": 45, "width_of_hyperbolic_range_eV": 0.17, "absorption_of_a_small_sphere_in_water_um2_per_um3": {"400 to 700 nm": 13, "700 to 1350 nm": 8.0}, "mean_interband_ε2_from_800_to_2500_nm": 12}, "ground_state": {"method": "r²SCAN", "program": "dft", "energy_above_hull_meV_per_atom": 46, "magnetic_order": "none"}, "notes_on_the_results": {"notes": ["The free electrons' plasma energy is 0.86 eV (0.7 across c and 1.2 along c). The plasmon is given for light polarised along c, where the crystal conducts best. That polarisation's ε₁ first rises through zero at 0.61 eV, but with an ε₂ of 4.8 that is too damped to count as a plasmon. With such a loss a zero counts only if its width is under a fifth of its energy, and this one's width is 0.22 eV, which depends on the assumed damping. The lowest zero that is sharp, or has little loss, is the plasmon at 9.02 eV.", "Up to 8 eV, the mean ε₂ of the transitions between bands has local peaks of 19 at 0.8 eV and 9.5 at 2.6 eV. For light polarised along c, the ε₂ of the transitions between bands is already over 1 at 0.3 eV, the lowest energy that is looked at, so no onset is given. A clear window, in which it stays under 1 just above the plasmon, is looked for only where the plasmon lies under 5 eV.", "At 633 nm, depending on the polarisation, it reflects 31% across c and 22% along c, a contrast of 9 points.", "Between 0.5 and 5 eV, a small sphere of it in water absorbs with its most prominent peak at 1.28 eV, where its cross-section for each volume is 9.3 μm² per μm³ and ε is 3.6 + 8.7i for the polarisation that absorbs most. By 5 eV that cross-section has risen further, to 62. The sphere's plasmon needs ε₁ near −3.5 and a small ε₂.", "From 0.3 eV, the lowest energy that is looked at, to 0.47 eV the crystal is hyperbolic: ε₁ is negative for one polarisation and positive for another, and in both larger in size than ε₂. The loss matters least at 0.41 eV, where ε is 22 + 13i across c and −14 + 8.0i along c. Its upper end is set by the negative ε₁, and just beyond it ε is −6.4 + 6.5i along c."]}, "run_times": {"this_property": ["r²SCAN single point with independent-particle optics (20 atoms, 144 k-points, 215 empty bands, k·p interpolation between the k-points): 1.9 h on 16 vCPUs (AMD EPYC)."]}}